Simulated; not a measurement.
{"formula": "BaDy2S4", "space_group": "Pnma", "property": "electric field gradients and quadrupole couplings", "method": {"name": "r²SCAN+rVV10", "program": "our DFT code", "known_error": "In our tests on 74 crystals, 83 quadrupole couplings of various elements lay typically 10% from the measured ones, and within 25% four times in five, though small ones can be far off."}, "notes": ["The gradients are for atoms at rest. Vzz is the tensor's principal value of largest size. A coupling is the size of eQVzz/h, for the isotope's tabulated quadrupole moment Q (Stone, IAEA, INDC(NDS)-0833, 2021). A site's number counts its element's sites in the structure's order.", "Any hyperfine field from the 4f moments of Dy is left out.", "The remaining notes are on the crystal's structure and ground state.", "Dy is calculated as trivalent, with its 4f electrons held in the core, so their moment and levels are left out. Its PAW file is pslibrary's, regenerated with an added f projector that was set by agreement with VASP.", "The gap in r²SCAN+rVV10 is usually too narrow, but the 4f levels that are left out, above all Pr's and Tb's, can really lie inside a wide gap, and make the real one narrower still."], "caution": "Some of these results are doubtful; see the notes after them.", "structure": {"cell": {"a": 12.199, "b": 4.023, "c": 14.468}, "sites": [["Ba", "4c", 0.2427, 0.25, 0.1618], ["Dy", "4c", 0.0683, 0.25, 0.3919], ["Dy", "4c", 0.0784, 0.25, 0.8983], ["S", "4c", 0.0813, 0.25, 0.5776], ["S", "4c", 0.2922, 0.25, 0.8362], ["S", "4c", 0.3748, 0.25, 0.5231], ["S", "4c", 0.4783, 0.25, 0.2828]], "relaxed_in": "r²SCAN+rVV10", "starting_structure": "a calculated one from the Materials Project"}, "values": {"sites": {"Ba": {"Vzz_1e21_V_per_m2": 3.71, "asymmetry": 0.77, "isotope": "137Ba", "quadrupole_coupling_size_MHz": 21.2, "highest_NQR_line_MHz": 11.6}, "Dy1": {"Vzz_1e21_V_per_m2": null}, "Dy2": {"Vzz_1e21_V_per_m2": null}, "S1": {"Vzz_1e21_V_per_m2": -1.55, "asymmetry": 0.76, "Vzz_axis": "at 16° to its shortest bond (to Dy)", "isotope": "33S", "quadrupole_coupling_size_MHz": 2.6, "highest_NQR_line_MHz": 1.42}, "S2": {"Vzz_1e21_V_per_m2": -1.07, "asymmetry": 0.09, "Vzz_axis": "towards a neighbouring Dy", "isotope": "33S", "quadrupole_coupling_size_MHz": 1.79, "highest_NQR_line_MHz": 0.896}, "S3": {"Vzz_1e21_V_per_m2": -1.17, "asymmetry": 0.07, "Vzz_axis": "towards a neighbouring Dy", "isotope": "33S", "quadrupole_coupling_size_MHz": 1.96, "highest_NQR_line_MHz": 0.982}, "S4": {"Vzz_1e21_V_per_m2": -1.7, "asymmetry": 0.39, "Vzz_axis": "along b", "isotope": "33S", "quadrupole_coupling_size_MHz": 2.85, "highest_NQR_line_MHz": 1.46}}}, "ground_state": {"method": "r²SCAN+rVV10", "program": "our DFT code", "energy_above_hull_meV_per_atom": 0, "magnetic_order_without_4f_moments": "none"}, "notes_on_the_results": {"notes": ["In 10²¹ V/m², Vzz comes out as +6.31 (asymmetry 0.54) at Dy1 and −2.18 (asymmetry 0.55) at Dy2. That isn't given as a value, since the 4f electrons are frozen as a round shell, which leaves out their own gradient.", "By Löwdin's projections, S1's p orbital along the axis of Vzz holds 1.62 electrons, and the two across it 1.59 each on average; S3's p orbital along the axis of Vzz holds 1.62 electrons, and the two across it 1.59 each on average; S4's p orbital along the axis of Vzz holds 1.63 electrons, and the two across it 1.59 each on average. These counts move charge from anions to cations, so they compare only between sites with like neighbours, and to about 0.03 electron. In our tests an imbalance of under 0.2 electron followed the gradient poorly."]}, "run_times": {"this_property": ["Our DFT code, r²SCAN+rVV10 single point with electric field gradients (28 atoms, 81 k-points): 21 s on 16 vCPUs (AMD EPYC).", "Our DFT code, r²SCAN+rVV10 single point (28 atoms, 81 k-points): 30 s on 16 vCPUs (AMD EPYC).", "Together these used 14 vCPU-minutes."]}}